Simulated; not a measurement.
{"formula": "Ti4Mn3Pt", "space_group": "Pmmm", "property": "magnetic ordering temperature, exchange couplings and magnons", "method": {"name": "r²SCAN linear response, with a classical Monte Carlo", "program": "The DFT code and UppASD 6.0.2"}, "notes": ["The spins are turned slightly, with all the electrons free to relax, and the energy is mapped on E = −Σ J e·e over pairs of unit vectors, so a positive J favours parallel spins.", "The Curie–Weiss temperature is much rougher than an ordering temperature, and can have the wrong sign where couplings compete.", "A coupling's neighbours are the number of such pairs that an atom of its first site has, on average.", "An element's sites are numbered as they come in the structure.", "The values leave out spin–orbit coupling.", "The remaining notes are on the crystal's structure and ground state.", "r²SCAN can give a metal moments that are too large, or that the real one lacks, and can choose the wrong order."], "caution": "Some of these results are doubtful; see the notes after them.", "values": {"curie_temperature_K": 518, "mean_field_temperature_K": 624, "curie_weiss_temperature_K": 617, "model_keeps_the_order": true, "magnon_bandwidth_meV": 430, "mean_spins_by_hirshfeld_partitioning_μB": {"Mn1": 0.82, "Mn2": 1.22}, "chief_couplings": [{"pair": "Mn1–Mn2", "distance_Å": 3.02, "neighbours": 4, "J_meV": 13.2}, {"pair": "Mn1–Mn2", "distance_Å": 4.29, "neighbours": 8, "J_meV": 5.4}, {"pair": "Mn1–Mn1", "distance_Å": 3.05, "neighbours": 2, "J_meV": 13.8}, {"pair": "Mn2–Mn2", "distance_Å": 3.05, "neighbours": 2, "J_meV": 22.5}, {"pair": "Mn2–Mn2", "distance_Å": 4.18, "neighbours": 1, "J_meV": 9.9}, {"pair": "Mn2–Mn2", "distance_Å": 4.21, "neighbours": 1, "J_meV": 6.5}, {"pair": "Mn2–Mn2", "distance_Å": 5.18, "neighbours": 2, "J_meV": 7.2}]}, "structure": {"cell": {"a": 3.048, "b": 4.33, "c": 8.391}, "sites": [["Ti", "1a", 0, 0, 0], ["Ti", "1c", 0, 0, 0.5], ["Ti", "2r", 0, 0.5, 0.2347], ["Mn", "1f", 0.5, 0.5, 0], ["Mn", "2s", 0.5, 0, 0.2507], ["Pt", "1h", 0.5, 0.5, 0.5]], "relaxed_in": "r²SCAN", "starting_structure": "a calculated one from the Alexandria database"}, "ground_state": {"method": "r²SCAN", "program": "dft", "energy_above_hull_meV_per_atom": null, "magnetic_order": "ferrimagnetic"}, "notes_on_the_results": {"notes": ["In this calculation it is a metal. The moments on Ti1 (0.60 μB), Ti2 (0.54 μB) and Ti3 (0.56 μB) count as induced, and not as spins. Induced moments are by Hirshfeld's partitioning. The spins of Mn1 and Mn2 are given the atoms' own moments, by Hirshfeld's partitioning, since the DFT code's figure for the moment that turns with each is much smaller, or of the other sign. The magnons depend on that choice, and are rough.", "All of one atom's couplings add up to: Mn1 +144, Mn2 +169 meV. The model fades them out between 12 and 24 Å, and each sum is of the faded ones, though the chief couplings are given whole. Couplings that aren't listed change these sums markedly.", "In the model this order is stable against every small turn, so no spiral, canting or other order lies lower.", "Pairs with the small moments of Mn1 carry 50% of the couplings. Such moments change their size as they turn, which the model leaves out, so the temperatures are rough.", "The magnons are from linear spin-wave theory without anisotropy, and the stiffness D of ħω = Dq² is 3060 meV Å², the geometric mean of three principal values that run from 2300 to 3600. That is an exchange stiffness A of 10 pJ/m. The stiffness is for the crystal's own net moment, which is 0.28 times the sum of the model's spins. With the two so far apart, neither stiffness is given as a value. The higher magnons would be broadened by the electrons' spin flips.", "The response is on a k-mesh of 768 points, with a smearing of 0.1 eV.", "A metal's distant couplings converge slowly. In our test on 142 metals of up to 16 atoms, by the force theorem, a k-mesh 1.5 times as fine, with the couplings faded out by 36 Å, changed the mean-field temperature by a median 1%. It changed those stiffnesses and magnon speeds that we would give as values by a median 3%, and one in ten by over 14%, and it reversed the order's stability against small turns in 9 of the metals.", "The remaining notes are on the crystal's structure and ground state.", "The energy above the hull isn't given, since it didn't pass our checks."]}, "run_times": {"this_property": ["r²SCAN single point (8 atoms, 140 k-points, spin-polarised, light settings): 8 s on 4 vCPUs (AMD EPYC).", "r²SCAN single point with exchange couplings (8 atoms, 768 k-points, spin-polarised): 8.0 min on 8 vCPUs (Intel Xeon).", "UppASD, classical Heisenberg Monte Carlo temperature scan with the model's ground state and spin waves (3 spins and 2,344 couplings per cell, supercells of some thousands of spins): 6.3 min on 4 vCPUs (AMD EPYC).", "Together these used 90 vCPU-minutes."]}}